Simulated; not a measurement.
{"material": "amorphous Al₅₀Si₃₈Zr₁₂ oxide", "nominal_atomic_percent": {"Al": 18.18, "O": 63.64, "Si": 13.82, "Zr": 4.36}, "how_its_cells_were_made": "The learned potential PET-MAD-S 1.6 cooled 6 melts of about 99 atoms (starting temperature 3700 to 4300 K) at 82 to 94 K/ps, with its pressure corrected to DFT's, to 45% of their starting temperature, and then to 300 K in a few ps. VASP, in r²SCAN+rVV10 without spin, then relaxed each glass's atoms and volume at 0 K. Springs kept the hot anions from pairing. So fast a quench leaves more disorder than a real glass has, and the composition may really crystallise or unmix.", "cells": 6, "density": {"method": "The volume that VASP's r²SCAN+rVV10 gave after the learned potential's quench.", "known_error": "It was 4% from the measured density (root mean square) in 45 oxide glasses and dense films.", "g_per_cm3": 3.02}, "thermal_conductivity": {"method": "Calculated by the harmonic theory of Allen and Feldman, in r²SCAN+rVV10 without spin, by our plane-wave PAW DFT code. That relaxed each cell's atoms again at its volume, to 0.003 eV/Å, and found its force constants by perturbation theory, at 500 eV and Γ. They were interpolated to 4×4×4 wavevectors, with the long-ranged forces of the Born charges. A mode's diffusivity sums its couplings to the others by the heat flux, and we gave that sum's delta function a Gaussian's standard deviation of 1.5 meV, which is four spacings of the lower half of the modes. The modes have Bose–Einstein statistics, and the structure is frozen at every temperature. Anharmonicity, the long free paths of sound waves, any electrons' heat and a film's interfaces are left out.", "known_error": "It usually reads low, and it failed its check on films. For about 55 bulk oxide glasses at room temperature, it gave a median 0.8 of the measured value, and 0.65 to 1.1 for eight in ten. About a quarter of those were measured as diffusivities, which we multiplied by our own heat capacities. For 19 oxide and nitride films the median was 0.8 too, but that range was 0.5 to 1.6, and it predicted the changes between one laboratory's films no better than assuming none. In–Zn and In–Ga–Zn oxides read 0.45 to 0.75, and no oxide of Hf or Zr could be checked. Other temperatures are nearly unchecked, and the cold values can be much lower still, as Si₃N₄'s was at 100 K.", "numerical_tests": "In tests on three to fourteen oxide cells each, other k-points, a higher cutoff or HSE06 moved the value at 300 K by under 2%. Twice the atoms moved Al₂O₃'s by 2%, and SiO₂'s by −1 ± 8%. VASP's force constants, with our own sum, agreed within 3% in two cells.", "at_300_k_w_per_m_k": 0.978, "its_standard_error_over_the_cells": 0.03, "by_cell_at_300_k_w_per_m_k": {"1": 1.05, "2": 0.836, "3": 1.05, "4": 1.01, "5": 0.916, "6": 1.01}, "thermal_diffusivity_at_300_k_mm2_per_s": 0.468, "by_temperature_w_per_m_k": {"100 K": 0.43, "150 K": 0.635, "200 K": 0.786, "250 K": 0.896, "300 K": 0.978, "400 K": 1.09, "500 K": 1.15, "600 K": 1.19}}, "minimum_thermal_conductivity": {"method": "Cahill and Pohl's formula, for comparison, with the speeds of sound from Voigt's averages of VASP's r²SCAN+rVV10 elastic constants. For those a learned potential proposed how the ions follow a strain.", "known_error": "For about 75 oxides and nitrides, the value at 300 K was a median 1.0 times the measured one, and 0.7 to 1.6 for eight in ten. Such cells' Young's moduli average about a fifth under the measured ones, so the speeds are probably a tenth low.", "longitudinal_and_transverse_speeds_km_per_s": [6.58, 3.73], "at_300_k_w_per_m_k": 1.2, "at_high_temperature_w_per_m_k": 1.4}, "thermodynamics": {"method": "Our harmonic sums over the same r²SCAN+rVV10 modes of our DFT code, at constant volume.", "known_error": "They weren't checked against measurements. They leave out anharmonicity, expansion, the glass transition and the configurational entropy.", "heat_capacity_j_per_g_k": {"100 K": 0.225, "150 K": 0.374, "200 K": 0.501, "250 K": 0.606, "300 K": 0.69, "400 K": 0.811, "500 K": 0.888, "600 K": 0.939}, "vibrational_entropy_at_300_k_j_per_k_and_mole_of_atoms": 14.1, "zero_point_energy_mev_per_atom": 93.8}, "vibrations": {"method": "Our sums over the same harmonic r²SCAN+rVV10 modes and Allen–Feldman diffusivities of our DFT code, with the cells pooled. A participation ratio is 1 where all atoms share a mode's energy equally.", "known_error": "They weren't checked against measurements. In four cells of various glasses, VASP's wavenumbers agreed within about 5 cm⁻¹ (root mean square). So small a cell describes the lowest band poorly, and overstates a localised mode's participation ratio.", "columns": ["per cent of the modes", "their mean diffusivity in mm²/s", "per cent of the conductivity at 300 K", "their mean participation ratio at Γ", "per cent of the infrared intensity at Γ, by the Born charges of every cell"], "by_wavenumber_per_cm": {"0 to 100": [3.9, 0.973, 12.6, 0.34, 0.3], "100 to 200": [12.2, 0.637, 25.0, 0.42, 1.4], "200 to 300": [14.0, 0.524, 22.0, 0.47, 3.8], "300 to 400": [13.9, 0.43, 16.0, 0.47, 8.3], "400 to 500": [11.8, 0.37, 10.2, 0.44, 10.4], "500 to 600": [9.8, 0.322, 6.2, 0.38, 11.0], "600 to 700": [8.6, 0.267, 3.7, 0.3, 11.4], "700 to 800": [7.2, 0.233, 2.2, 0.25, 12.6], "800 to 900": [5.1, 0.172, 0.9, 0.14, 10.0], "900 to 1000": [5.0, 0.142, 0.5, 0.1, 10.5], "1000 to 1100": [4.9, 0.187, 0.5, 0.11, 12.0], "1100 to 1200": [3.2, 0.226, 0.3, 0.09, 7.8], "1200 to 1300": [0.3, 0.088, 0.0, 0.03, 0.5]}}, "dielectric_response": {"method": "Perturbation theory in r²SCAN+rVV10 by our DFT code, on a shifted 2×2×2 mesh, with the ions' part from the harmonic modes at Γ. One soft mode can dominate that part in a cell, so these are medians over every cell.", "known_error": "These weren't themselves checked against measurements. In 356 oxide cells both constants were a median 2% above those of a method in VASP, whose static constant erred by about 25% against measured oxides. That one was 1.6 to 1.8 times too high for five of nine films with much La or Zr, and only 0.4 to 0.6 of the four highest measured constants, those of Nb₂O₅, SrTa₂O₆, LaLuO₃ and a bismuth borate.", "electronic_dielectric_constant": 2.73, "static_dielectric_constant": 7.2, "mean_born_charges_e": {"Al": 2.79, "O": -1.8, "Si": 3.26, "Zr": 4.37}}, "run_times": ["r²SCAN+rVV10 relaxation, perturbation theory with a field and Allen–Feldman sums in our DFT code, 6 runs (99 atoms): 319 to 453 s each on 16 vCPUs (AMD EPYC)."]}